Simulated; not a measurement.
{"formula": "PtO2", "space_group": "Pnnm", "property": "lattice thermal conductivity", "of": {"temperature_K": 300}, "method": {"name": "the phonons' Boltzmann equation with three-phonon, four-phonon and isotope scattering, and wave-like tunnelling between branches, on forces from r²SCAN", "program": "The DFT code, phono3py 4.13 and FourPhonon 1.3, with our own scripts for the force constants", "known_error": "In our test of r²SCAN near 300 K on 44 crystals that are bonded in three dimensions, it lay typically 13% above single crystals' measured values and 50% above polycrystals', and one in ten was off by a factor of 2."}, "notes": ["The conductivity is a mean over directions, for the perfect lattice as it is at 0 K, whether or not that survives to this temperature.", "The force constants were fitted to the forces in 156 randomly displaced supercells, with Born charges found by perturbation theory with r²SCAN.", "The strongest bonds set the cubic forces' share, which says little of a loosely held atom.", "The carriers' medians are weighted by the heat that each mode carries, and that of the free path needn't be the product of the other two. These medians follow whichever modes still carry the heat, so more scattering can raise them.", "The carriers' speed along a direction is only its part that way, and the figures that name no direction are of the mean.", "Branches are counted from the lowest at each wavevector.", "The phonons' mesh has 2,057 wavevectors, and a listed mode's share of the heat is that of all its equivalent wavevectors together. The modes nearest Γ also stand for the longer waves that the mesh misses, so their shares, and those of the lowest frequencies, depend on the mesh.", "The grains' walls are taken to scatter every phonon. The values by axis within one grain have the bulk crystal's tunnelling.", "Wavevectors q are in the reciprocal axes of the conventional cell.", "The values leave out spin–orbit coupling.", "The remaining notes are on the crystal's structure and ground state.", "The measured crystal that matches it was made under high pressure, and may be only metastable at normal pressure."], "caution": "The crystal's structure or ground state is in some doubt; see the notes after the results.", "structure": {"cell": {"a": 4.53, "b": 4.51, "c": 3.147}, "sites": [["Pt", "2a", 0, 0, 0], ["O", "4g", 0.2621, 0.3578, 0]], "relaxed_in": "r²SCAN", "starting_structure": "a measured one from the Crystallography Open Database"}, "values": {"conductivity_W_per_m_K": 120, "conductivity_by_axis_W_per_m_K": {"a": 93, "b": 88, "c": 190}, "isotopically_pure_conductivity_W_per_m_K": 130, "conductivity_in_100_nm_grains_W_per_m_K": 46, "conductivity_by_axis_within_one_100_nm_grain_W_per_m_K": {"a": 36, "b": 32, "c": 71}, "frequency_below_which_heat_is_carried_in_100_nm_grains_cm-1": {"50%": 150, "90%": 245}, "percent_of_heat_by_the_lowest_three_branches_in_100_nm_grains": 63, "lattice_thermal_diffusivity_mm2_per_s": 46, "isochoric_heat_capacity_MJ_per_m3_K": 2.71, "heat_carriers": {"median_free_path_nm": 150, "median_speed_km_per_s": 3.4, "median_lifetime_ps": 47, "percent_of_heat_capacity_that_carries_half_the_heat": 4.4}, "heat_carriers_along_the_best_direction": {"median_speed_km_per_s": 2.9, "median_lifetime_ps": 46, "percent_of_heat_capacity_that_carries_half_the_heat": 3.0}, "heat_carriers_along_the_worst_direction": {"median_speed_km_per_s": 2.6, "median_lifetime_ps": 49, "percent_of_heat_capacity_that_carries_half_the_heat": 1.8}, "frequency_below_which_heat_is_carried_cm-1": {"50%": 128, "90%": 202}, "percent_of_heat_by_frequency_cm-1": {"0 to 25": 3, "25 to 50": 13, "50 to 75": 10, "75 to 100": 9, "100 to 125": 13, "125 to 150": 17, "150 to 175": 17, "175 to 200": 7, "200 to 225": 4, "225 to 250": 3, "over 250": 4}, "percent_of_heat_by_branch": {"1": 24, "2": 19, "3": 34, "4": 10, "5": 7, "6": 3, "7 to 18": 3}, "modes_that_carry_the_most_heat": [{"branch": 3, "at": "q = (0, 0, 1/17)", "equivalent_wavevectors": 2, "frequency_cm-1": 40, "speed_km_per_s": 6.4, "lifetime_ps": 700, "percent_of_heat": 2.6}, {"branch": 3, "at": "q = (0, 1/11, 1/17)", "equivalent_wavevectors": 4, "frequency_cm-1": 53, "speed_km_per_s": 5.9, "lifetime_ps": 260, "percent_of_heat": 1.5}, {"branch": 3, "at": "q = (1/11, 0, 1/17)", "equivalent_wavevectors": 4, "frequency_cm-1": 51, "speed_km_per_s": 5.7, "lifetime_ps": 250, "percent_of_heat": 1.3}, {"branch": 3, "at": "q = (0, 1/11, 0)", "equivalent_wavevectors": 2, "frequency_cm-1": 33, "speed_km_per_s": 4.9, "lifetime_ps": 500, "percent_of_heat": 1.2}, {"branch": 3, "at": "q = (1/11, 0, 0)", "equivalent_wavevectors": 2, "frequency_cm-1": 34, "speed_km_per_s": 5.1, "lifetime_ps": 390, "percent_of_heat": 1.0}, {"branch": 2, "at": "q = (1/11, 1/11, 0)", "equivalent_wavevectors": 4, "frequency_cm-1": 28, "speed_km_per_s": 3.1, "lifetime_ps": 600, "percent_of_heat": 1.0}, {"branch": 1, "at": "q = (0, 1/11, 0)", "equivalent_wavevectors": 2, "frequency_cm-1": 21, "speed_km_per_s": 3.2, "lifetime_ps": 870, "percent_of_heat": 0.9}, {"branch": 3, "at": "q = (1/11, 1/11, 1/17)", "equivalent_wavevectors": 8, "frequency_cm-1": 67, "speed_km_per_s": 5.8, "lifetime_ps": 81, "percent_of_heat": 0.8}], "heat_capacity_weighted_anharmonic_linewidth_percent_of_frequency": 0.27, "cubic_forces_at_classical_thermal_displacements_percent_of_harmonic": 12, "four_phonon_percent_of_heat_carrying_phonons_scattering": 3, "tunnelling_percent_of_conductivity": 0}, "ground_state": {"method": "r²SCAN", "program": "dft", "energy_above_hull_meV_per_atom": 0, "magnetic_order": "none"}, "notes_on_the_results": {"notes": ["The conductivity would be 4% higher without four-phonon scattering, and 5% lower in the relaxation-time approximation.", "Our own correction for the longest sound waves, which phono3py's mesh samples poorly, gives 6% of the conductivity.", "By the fitted force constants, the lowest optical mode at Γ is 176 cm⁻¹, moving the atoms mostly along c, with 97% of its kinetic energy on Pt; and the lowest mode of the waves that double the cell, at q = (1/2, 1/2, 0), is 104 cm⁻¹, with 92% of its kinetic energy on Pt.", "A separate calculation of its harmonic spectrum, by frozen waves, found no imaginary mode at its own wavevectors.", "The remaining notes are on the crystal's structure and ground state.", "In our tests on compounds of Rh, Ir, Pd, Pt or Au with oxygen or a halogen, so narrow a gap in r²SCAN was typically 45 to 65% narrower than HSE06's, which may itself be too wide."]}, "run_times": {"this_property": ["Drawing of randomly displaced supercells: 1 s on 4 vCPUs (Intel Xeon).", "r²SCAN single point, 158 runs: from 8 s (18 atoms, 3×3×3 k-mesh) to 25 s (30 atoms, 3×3×3 k-mesh) on 4 vCPUs (AMD EPYC), summing to 42 min.", "r²SCAN single point, 2 runs (30 atoms, 48 k-points): 11 to 12 s each on 16 vCPUs (AMD EPYC).", "r²SCAN DFPT permittivity and Born charges with their ground state (6 atoms, 350 k-points, further k-points of its own for the field's response): 16 s on 16 vCPUs (AMD EPYC).", "phono3py and FourPhonon, phonon Boltzmann transport with three-phonon scattering and randomly sampled four-phonon processes, after a fit of force constants to given forces (6 atoms, 2,057 three-phonon q-points): 4.6 min on 16 vCPUs (AMD EPYC).", "Together these used 4.2 vCPU-hours."]}}